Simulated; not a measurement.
{"formula": "YVO4", "space_group": "Cmcm", "property": "point defect", "of": {"defect": "interstitial Y"}, "method": {"name": "HSE06 supercell at one k-point, with the atoms held where r²SCAN left them after a search in PBEsol, and corrected for its size", "program": "VASP 6.6.1, with our DFT code for the band gap and the permittivities, and pydefect 0.10.1 for the correction"}, "notes": ["Charges from +3 to +1 were calculated, in a supercell of 72 atoms whose images lie 9.7 Å apart. There, at one mean-value k-point, away from Γ, VASP relaxed ten defect structures with PBEsol, and then, with r²SCAN, the best at each charge that the defect held. A relaxation stops, often at its first step in the second functional, once it is predicted to gain under 4 meV more in the first or 8 meV in the second, and that gain is counted. One that runs out of steps may have up to 50 meV left. The size correction (after Kumagai and Oba) uses a static permittivity of 9.8 to 16.8 by axis.", "Each charge's spin was chosen at a k-point that splits degenerate levels, and in PBEsol unless another came close there, so a higher one may be the true one. Only its likeliest places were calculated, so a lower one may have been missed. Only the nearest neighbours are listed, so longer bonds may be left out.", "In such a compound of V, HSE06's gap may be too wide as well as too narrow, and the levels' depths err with it.", "The remaining notes are on the crystal's structure and ground state.", "In our tests on thirteen oxides of pentavalent V, the gap in r²SCAN was from 13% narrower than the measured one to 30% wider, and more often wider."], "structure": {"cell": {"a": 5.781, "b": 8.639, "c": 7.165}, "sites": [["Y", "4a", 0, 0, 0], ["V", "4c", 0, 0.3648, 0.25], ["O", "8f", 0, 0.2555, 0.0582], ["O", "8g", 0.2452, 0.9757, 0.25]], "relaxed_in": "r²SCAN", "starting_structure": "a calculated one from the Open Quantum Materials Database"}, "values": {"host_band_gap_eV": 4.88, "stable_charges": [3, 2, 1, 0], "further_charges_may_be_stable": true, "transition_levels": [{"charges": "+3/+2", "above_valence_band_eV": 2.86, "below_conduction_band_eV": 2.01}, {"charges": "+2/+1", "above_valence_band_eV": 3.21, "below_conduction_band_eV": 1.67}, {"charges": "+1/0", "above_valence_band_eV": null, "below_conduction_band_eV": null}]}, "ground_state": {"method": "r²SCAN", "program": "our DFT code", "energy_above_hull_meV_per_atom": 97, "magnetic_order": "none"}, "notes_on_the_results": {"notes": ["VASP then ran HSE06 on three of the defect's structures and on the perfect cell, with the atoms held. Those are the states that were stable in r²SCAN or might become so, and the hybrid hasn't tested any other charge. The valence-band top is the perfect cell's highest level, moved by r²SCAN's step from its k-point to the true top, and the gap of 4.9 eV is HSE06's by our DFT code.", "As the Fermi level rises through the gap, the defect's charge goes from +3 to +2, then +1, then 0. (+3/+2) lies 2.86 eV above the valence-band top and 2.01 eV below the conduction-band bottom. (+2/+1) lies 3.21 eV above the valence-band top and 1.67 eV below the conduction-band bottom. (+1/0) isn't settled: at a charge of 0, a further electron may well be held like the one before it, but this method can't show by how much. It isn't known whether the defect can turn negative.", "Counting from the valence-band top, the study from r²SCAN's energies, in the same gap, has (+3/+2) at 3.18 eV; (+2/+1) at 3.59 eV; (+1/0) not settled.", "At a charge of +3, it has 6 O at 2.21 to 2.60 Å. At a charge of +2, with one unpaired electron and 89% of the atoms' spin on one V, it has 5 O at 2.21 to 2.51 Å. At a charge of +1, with two unpaired electrons and 91% of the atoms' spin on two V, it has 7 O at 2.22 to 2.49 Å.", "The remaining notes are on the crystal's structure and ground state.", "The crystal lies 97 meV per atom above another structure of this formula, a measured one (COD 9009764) in space group I4_1/amd."], "on_the_method": {"known_error": "This sort of defect wasn't checked systematically, but donors' levels deeper than 0.1 eV were 0.3 eV from measured ones on average, and anion vacancies' 0.5 eV."}}, "run_times": {"this_property": ["Our DFT code, r²SCAN single point (12 atoms, 48 k-points): 8 s on 4 vCPUs (Intel Xeon).", "Our DFT code, HSE06 single point with band energies (12 atoms, 32 k-points, bands at 1 k-point): 20 s on 16 vCPUs (AMD EPYC).", "Our DFT code, r²SCAN single point with band energies (12 atoms, 120 k-points, bands at 4 k-points): 14 s on 4 vCPUs (Intel Xeon).", "Our DFT code, r²SCAN DFPT Γ-point phonons, permittivity and Born charges with their ground state (12 atoms, 48 k-points, further k-points of its own for the field's response): 18 s on 16 vCPUs (AMD EPYC).", "pydefect, finite-size charge corrections, 16 runs: 2 to 4 s each on 4 vCPUs, summing to 42 s.", "Its runs, timed or not, include those on the perfect crystal, and the semilocal search for the defect's structures."]}}